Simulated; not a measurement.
{"formula": "Cs3IO5", "space_group": "Cmcm", "property": "electric field gradients and quadrupole couplings", "method": {"name": "r²SCAN", "program": "dft", "known_error": "In our tests on 74 crystals, 83 quadrupole couplings of various elements lay typically 10% from the measured ones, and within 25% four times in five, though small ones can be far off."}, "notes": ["The gradients are for atoms at rest. Vzz is the tensor's principal value of largest size. A coupling is the size of eQVzz/h, for the isotope's tabulated quadrupole moment Q (Stone, IAEA, INDC(NDS)-0833, 2021). A site's number counts its element's sites in the structure's order.", "Spin–orbit coupling is left out, which can move the gradients at and beside I. In our tests it moved some heavy elements' by next to nothing, and Bi's in Bi₂Se₃ by over half.", "The remaining notes are on the crystal's structure and ground state.", "The gap in r²SCAN is typically 20 to 30% too narrow, by our tests."], "values": {"sites": {"Cs1": {"Vzz_1e21_V_per_m2": 4.77, "asymmetry": 0.2, "isotope": "133Cs", "quadrupole_coupling_size_MHz": 0.395, "highest_NQR_line_MHz": 0.084}, "Cs2": {"Vzz_1e21_V_per_m2": -2.55, "asymmetry": 0.23, "isotope": "133Cs", "quadrupole_coupling_size_MHz": 0.211, "highest_NQR_line_MHz": 0.045}, "I": {"Vzz_1e21_V_per_m2": -4.51, "asymmetry": 0.5, "Vzz_axis": "along a (towards a neighbouring O)", "isotope": "127I", "quadrupole_coupling_size_MHz": 75.0, "highest_NQR_line_MHz": 21.5}, "O1": {"Vzz_1e21_V_per_m2": 15.5, "asymmetry": 0.45, "isotope": "17O", "quadrupole_coupling_size_MHz": 9.62, "highest_NQR_line_MHz": 2.78}, "O2": {"Vzz_1e21_V_per_m2": 15.8, "asymmetry": 0.59, "isotope": "17O", "quadrupole_coupling_size_MHz": 9.75, "highest_NQR_line_MHz": 2.76}, "O3": {"Vzz_1e21_V_per_m2": 15.9, "asymmetry": 0.12, "isotope": "17O", "quadrupole_coupling_size_MHz": 9.85, "highest_NQR_line_MHz": 2.95}}}, "structure": {"cell": {"a": 9.696, "b": 8.817, "c": 9.321}, "sites": [["Cs", "4c", 0, 0.2008, 0.25], ["Cs", "8e", 0.2711, 0, 0], ["I", "4c", 0, 0.7415, 0.25], ["O", "4c", 0, 0.5339, 0.25], ["O", "8f", 0, 0.1685, 0.5722], ["O", "8g", 0.1921, 0.7481, 0.25]], "relaxed_in": "r²SCAN", "starting_structure": "a calculated one from the Materials Cloud three-dimensional crystals database, as copied in the data set Massive Atomic Diversity"}, "ground_state": {"method": "r²SCAN", "program": "dft", "energy_above_hull_meV_per_atom": 0, "magnetic_order": "none"}, "notes_on_the_results": {"notes": ["By Löwdin's projections, I's p orbital along the axis of Vzz holds 0.83 electrons, and the two across it 0.87 each on average. These counts move charge from anions to cations, so they compare only between sites with like neighbours, and to about 0.03 electron. In our tests an imbalance of under 0.2 electron followed the gradient poorly."]}, "run_times": {"this_property": ["r²SCAN single point with electric field gradients (18 atoms, 108 k-points): 16 s on 4 vCPUs (AMD EPYC).", "r²SCAN single point (18 atoms, 108 k-points): 24 s on 4 vCPUs (AMD EPYC).", "Together these used 2.7 vCPU-minutes."]}}